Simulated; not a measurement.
{"formula": "Zr2Pd4Au3", "space_group": "C2/m", "property": "Bader charges", "method": {"name": "r²SCAN, with Bader's analysis of the density", "program": "our DFT code", "known_error": "In our tests on over 100 crystals, our DFT code's and VASP's mean charges of an element differed by 0.01 e in the median, and by about 0.3 e at most, in perchlorates, where our DFT code's match a calculation with all the electrons."}, "notes": ["Sites are numbered by element in the order of the structure's list, and are given only where an element's atoms differ by 0.05 e or more.", "A Bader charge is not an oxidation state: in a salt it's usually smaller, and in an alloy it also counts how the atoms share the space.", "Our own script averages the atoms' charges, and gives any maximum of the density on a bond between two like atoms of a non-metal or metalloid to those atoms.", "Electrons between the atoms, as in an electride, count as an atom's unless the density has a maximum there.", "The values leave out spin–orbit coupling."], "values": {"mean_charges_e": {"Zr": 1.83, "Pd": -0.45, "Au": -0.62}, "charges_of_unlike_sites_e": {"Pd1": -0.37, "Pd2": -0.52, "Au1": -0.7, "Au2": -0.59}, "mean_basin_volumes_Å3": {"Zr": 12.7, "Pd": 17.1, "Au": 19.3}}, "structure": {"cell": {"a": 9.041, "b": 4.05, "c": 8.675, "beta": 107.36}, "sites": [["Zr", "4i", 0.3304, 0, 0.7773], ["Pd", "4i", 0.0019, 0, 0.3262], ["Pd", "4i", 0.3334, 0, 0.1076], ["Au", "2a", 0, 0, 0], ["Au", "4i", 0.3354, 0, 0.4421]], "relaxed_in": "r²SCAN", "starting_structure": "a calculated one from the Alexandria database"}, "ground_state": {"method": "r²SCAN", "program": "our DFT code", "energy_above_hull_meV_per_atom": 7, "magnetic_order": "none"}, "run_times": {"this_property": ["Our DFT code, r²SCAN single point with Bader charges (9 atoms, 576 k-points): 7 s on 16 vCPUs (AMD EPYC)."]}}